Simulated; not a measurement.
{"step": "MoOCl4* + SiCl3* → MoOCl3* + SiCl4*", "face": "tetragonal MoSi₂(110)", "about": "Part of a network of reactions for the thermal atomic layer deposition of MoSi2 on itself. The slab was cut from the crystal at rev-vdW-DF2's lattice (a = 3.215, c = 7.867 Å), and is 6.8 Å thick, with its lowest 50% of atoms held and Mo and Si outermost. In rev-vdW-DF2 its surface energy is 8% above that of the lowest face that was tried, (112), at chemical potentials midway between those of the film's equilibria with its two neighbouring solids. In rev-vdW-DF2's tests of this slab with Cl, CO and an adatom, a finer k-mesh than the energies' moved an energy of adsorption by up to 0.005 eV (0.2%), a wider cell (where the site was the same) by 0.007 eV (0.3%), and more held layers by 0.04 eV (2.1%), where the percentages are of those energies' mean size. The film is taken to be this form of the crystal, though it may grow in another, or be amorphous.", "method": "Plane-wave PAW DFT in our DFT code. rev-vdW-DF2 made the structures and vibrations, from starts that learned potentials proposed, and r²SCAN+rVV10, optB88-vdW and RPBE are single points on those structures. optB88-vdW is close kin to rev-vdW-DF2, so their agreement shows little, and RPBE has no dispersion, so it binds large fragments too weakly. A star marks what is adsorbed. Each fragment is alone in its cell on a clean face, where a film that grows is crowded and rough. Energies are electronic, with no zero-point energy unless they say so. The slab is Mo36Si72, with its lowest 54 atoms held, in a cell of 1.61 nm² by 25 Å, with a dipole correction. Its k-mesh is 2×2 shifted for structures and 3×3 shifted for energies, which are extrapolated from a Gaussian smearing of 0.2 eV. Each energy had a search for lower electronic states. rev-vdW-DF2's also tested for a magnet, and the other methods have spin only where it found one. Wavenumbers are with the slab held still, so by the reduced mass the stretch of a bond to one of its atoms is too low, by up to about half where that atom is much the lighter. Reactants and products are each at their lowest found, and apart, from runs that aren't among those timed here. For a metal complex that any cycle doses, a whole silane, H2, O2, O3 and N2O, that is only among the forms in which it lands from the gas. Atoms count as bonded within 1.22 times the sum of their covalent radii plus 0.1 Å, and hollows of different stacking aren't told apart.", "search": "The learned potential PET-MAD began 18 scans and 40 guesses with the bonds half made, and refined the lowest, which it also tried at 24 other places. Another learned potential climbed from 32 copies of the lowest tops. DFT tried 2 of the lowest paths, and a lower one may exist. Moves between sites and conformers are taken to be faster than the step. One calculator jumped between all these structures, which is the likely cause of any warning on its trajectory's energy.", "known_errors": ["Against 15 barriers of small molecules on Ru, Rh, Ir and NiAl, derived from measurements (three are those of functionals that match molecular beams, one of them RPBE), the mean absolute error was 0.41 eV (46% of the mean size) in rev-vdW-DF2, 0.50 (55%) in r²SCAN+rVV10, 0.35 (39%) in optB88-vdW and 0.16 (18%) in RPBE. On average rev-vdW-DF2 put the 7 from the gas 0.56 eV (77%) too low, the 5 splittings on the surface 0.29 eV (31%) too low and the 3 recombinations 0.28 eV (22%) too high. In rev-vdW-DF2, 29 differences between them of over 0.2 eV (0.87 on average) were 58% off, and 86% had the right sign. So rev-vdW-DF2 missed our pass mark (0.2 eV and 25%, with differences under 50% off and 85% right in sign). RPBE met it. Trends between faces are barely tested. No measured case had a halogen, a precursor or a large ligand, or was on Mo or a silicide.", "In all 26 whole reactions that were checked against tabulated enthalpies (of metal halides, carbonyls and RuO₄), all four methods put the way from the gaseous precursor to the film too far uphill, by a mean 1.6 to 1.9 eV a molecule (47% to 57% of the mean size). Their spread doesn't show this error, and how it's shared among the steps is unknown.", "A random 162 steps were searched again on PET-MAD alone, about three times as hard and from another seed. In rev-vdW-DF2 its top was over 0.1 eV lower (about 14% of a typical barrier) in 24, and that much higher in 11. Only 10 of the lower ones were converged saddles that lead to the products, and those were at most 0.5 eV lower.", "As a test of the program alone, VASP made r²SCAN+rVV10 single points on the same structures for 1099 steps of smaller fragments without spin. Its barriers differed from our DFT code's by a mean 0.004 eV (0.6% of their mean size), and by at most 0.03."], "outcome": "The top is a saddle that was converged on DFT's forces, with a negative curvature along its mode. DFT relaxations from its two sides gave the structures before and after it. Those could stop at 0.05 eV/Å, so either may be a shelf and no true minimum.", "top_above_the_reactants_eV": {"rev-vdW-DF2": 0.64, "r²SCAN+rVV10": 0.6, "optB88-vdW": 0.57, "RPBE": 0.55, "range": "0.09 eV, 15% of their mean size (0.07 eV without RPBE)"}, "reaction_energy_eV": {"rev-vdW-DF2": -0.29, "r²SCAN+rVV10": -0.31, "optB88-vdW": -0.31, "RPBE": -0.2, "range": "0.11 eV, 40% of their mean size (0.02 eV without RPBE)", "signs": "agree"}, "rates": {"about": "By transition-state theory, at kT/h over the highest in free energy of the top and the two sides, with no tunnelling, diffusion or count of equivalent paths. Where two fragments meet, a constant is per site, and is to be multiplied by both coverages. The adsorbate's atoms vibrate harmonically on a rigid slab, with imaginary modes and those under 50 cm⁻¹ raised to that, which understates the entropy of what is loosely bound.", "°C": [200, 300, 400], "forward": {"rev-vdW-DF2_zero_point_change_to_the_top_eV": 0.01, "rev-vdW-DF2_prefactor_over_the_top_at_300_°C_per_s": "4.6e+12", "log10_rate_constant_per_s": {"rev-vdW-DF2": [5.7, 6.9, 7.8], "r²SCAN+rVV10": [6.3, 7.4, 8.2], "optB88-vdW": [6.5, 7.6, 8.4], "RPBE": [6.8, 7.8, 8.5], "range": [1.1, 0.9, 0.7], "range_without_RPBE": [0.8, 0.7, 0.6]}}, "backward": {"rev-vdW-DF2_zero_point_change_to_the_top_eV": 0.0, "rev-vdW-DF2_prefactor_over_the_top_at_300_°C_per_s": "3.9e+12", "log10_rate_constant_per_s": {"rev-vdW-DF2": [2.6, 4.3, 5.6], "r²SCAN+rVV10": [2.9, 4.6, 5.8], "optB88-vdW": [3.2, 4.8, 6.0], "RPBE": [4.5, 5.9, 6.9], "range": [1.9, 1.6, 1.3], "range_without_RPBE": [0.6, 0.5, 0.4]}}}, "in_rev-vdW-DF2": {"apart": {"MoOCl4*": "Mo to 2 Mo and 2 Si; Cl to 1 Mo; Cl to 1 Mo and 1 Si (×2); O to 1 Mo", "SiCl3*": "Cl to 1 Mo (×2); Si to 1 Mo and 1 Si", "MoOCl3*": "Mo to 2 Mo and 2 Si; Cl to 1 Mo (×3); O to 1 Mo", "SiCl4*": "Cl to 1 Mo (×3); Si to 1 Si"}, "along_the_path": {"before": {"eV_against_the_top_on_the_structures_mesh": -0.35, "parting_Mo1–Cl3_Å": 2.53, "forming_Cl3–Si8_Å": 4.33, "bonded": "Mo to 2 Mo and 2 Si; Cl to 1 Mo and 1 Si; Cl to 1 Mo (×4); O to 1 Mo; Si to 1 Si"}, "top": {"eV_against_the_top_on_the_structures_mesh": 0.0, "parting_Mo1–Cl3_Å": 3.82, "forming_Cl3–Si8_Å": 3.31, "bonded": "Mo to 2 Mo and 2 Si; Cl to 1 Mo (×5); O to 1 Mo; Si to 1 Si"}, "after": {"eV_against_the_top_on_the_structures_mesh": -0.12, "parting_Mo1–Cl3_Å": 4.47, "forming_Cl3–Si8_Å": 2.34, "bonded": "Mo to 2 Mo and 2 Si; Cl to 1 Mo (×5); O to 1 Mo; Si to 1 Si"}}, "at_the_top": {"bonds_to_the_slab_Å": {"Mo1–Si(s)": [2.5, 2.68], "Mo1–Mo(s)": [2.98, 3.28], "Cl3–Mo(s)": [2.44], "Cl4–Mo(s)": [2.69], "Cl5–Mo(s)": [2.5], "O6–Mo(s)": [2.08], "Cl7–Mo(s)": [2.64], "Si8–Si(s)": [2.42], "Cl10–Mo(s)": [2.65]}, "own_bonds_Å": {"Mo1–Cl2": 2.34, "Mo1–Cl4": 2.48, "Mo1–Cl5": 2.46, "Mo1–O6": 1.8, "Cl7–Si8": 2.22, "Si8–Cl9": 2.07, "Si8–Cl10": 2.22}, "bader_charge_e": -1.91, "bader_charges_e": {"Mo1": 1.48, "Cl2": -0.48, "Cl3": -0.57, "Cl4": -0.51, "Cl5": -0.53, "O6": -0.9, "Cl7": -0.67, "Si8": 1.63, "Cl9": -0.69, "Cl10": -0.67}, "work_function_eV": {"clean": 4.45, "with_it": 5.41}, "d_band_centre_of_the_bonded_atoms_when_clean_eV": -0.11, "largest_move_of_a_slab_atom_Å": 0.2, "wavenumbers_cm-1": "47i 58 60 64 66 66 73 87 95 97 132 134 144 146 161 170 175 194 212 217 226 246 254 290 341 351 373 423 529 700", "structure_Å": "Mo1 0.00 0.00 2.14; Cl2 -0.14 0.11 4.48; Cl3 3.38 -1.76 2.38; Cl4 -2.05 1.38 2.32; Cl5 1.78 1.66 2.44; O6 -0.38 -1.75 2.04; Cl7 8.25 -2.40 2.54; Si8 6.26 -3.38 2.57; Cl9 5.75 -3.08 4.54; Cl10 6.39 -5.59 2.54; Si(s) 1.46 -0.58 -0.03; Si(s) -0.85 0.74 -0.09; Mo(s) -0.81 -1.91 0.00; Mo(s) 1.44 2.01 -0.02; Mo(s) 3.66 -1.89 -0.04; Mo(s) -3.05 1.99 -0.09; Mo(s) 8.28 -1.93 -0.06; Si(s) 5.93 -3.19 0.17; Mo(s) 6.01 -5.85 -0.06"}}, "notes": ["Whatever has over nine atoms other than H is in a wider cell than the rest. Each energy is taken against its own cell's clean slab."], "run_times": ["a search for a fragment's poses with the learned potential PET-MAD (114 atoms): 1,555 s on 16 vCPUs (Intel Xeon).", "a search for a step's saddles with the learned potential PET-MAD (118 atoms): 2,507 s on 16 vCPUs (AMD EPYC).", "rev-vdW-DF2 search for a saddle and its ends in our DFT code, with the learned potential PET-MAD choosing the steps, 2 runs (118 atoms): 928 to 1,011 s each on 16 vCPUs (Intel Xeon).", "rev-vdW-DF2 relaxation of a slab in our DFT code (108 atoms): 53 s on 16 vCPUs (Intel Xeon).", "rev-vdW-DF2 single point on a slab in our DFT code, with a search for lower electronic states, 3 runs (108 to 118 atoms): 39 to 999 s each on 16 vCPUs (AMD EPYC, Intel Xeon).", "r²SCAN+rVV10 single point on a slab in our DFT code, with a search for lower electronic states, 2 runs (108 to 118 atoms): 594 to 730 s each on 16 vCPUs (Intel Xeon).", "optB88-vdW single point on a slab in our DFT code, with a search for lower electronic states, 2 runs (108 to 118 atoms): 76 to 162 s each on 16 vCPUs (AMD EPYC, Intel Xeon).", "RPBE single point on a slab in our DFT code, with a search for lower electronic states, 2 runs (108 to 118 atoms): 95 to 210 s each on 16 vCPUs (Intel Xeon).", "searches for saddles and their ends with a learned potential, and not DFT (118 atoms): 26 s on one shared H100.", "rev-vdW-DF2 force constants of an adsorbate by finite differences in our DFT code, 2 runs (118 atoms): 614 to 929 s each on 16 vCPUs (AMD EPYC, Intel Xeon)."]}